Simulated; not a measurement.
{"formula": "K2Zr2O5", "space_group": "Pnna", "property": "refractive index and optical absorption", "method": {"name": "r²SCAN by independent particles, moved to HSE06's gap, without excitons, local fields, phonons or spin–orbit coupling", "program": "dft", "known_error": "In our tests on 54 crystals with direct gaps over 1.2 eV, it missed the refractive index measured below the gap by 3% on average, while Abbe numbers were about a quarter too high, and absorption near the edge was often only half the measured."}, "notes": ["Coordinates of k are in the reciprocal axes of the conventional cell.", "The remaining notes are on the crystal's structure and ground state.", "The gap in r²SCAN is typically 20 to 30% too narrow, by our tests."], "values": {"refractive_index_at_long_wavelengths": 1.86, "electronic_permittivity": 3.47, "refractive_index_at_589_nm": 1.89, "refractive_index_at_589_nm_by_polarisation": {"along a": 1.92, "along b": 1.88, "along c": 1.89}, "birefringence_at_long_wavelengths": 0.034, "birefringence_at_589_nm": 0.037, "abbe_number": 39, "onset_of_direct_absorption_at_1_per_μm_eV": 5.8, "onset_above_band_gap_eV": 0.18, "onset_of_direct_absorption_at_10_per_μm_eV": 6.15, "direct_absorption_at_589_nm_per_μm": 0, "efficiency_of_an_ideal_solar_cell_0.5_μm_thick_by_direct_absorption_percent": 0.0}, "structure": {"cell": {"a": 5.854, "b": 10.799, "c": 8.725}, "sites": [["K", "8e", 0.0653, 0.1668, 0.0756], ["Zr", "8e", 0.0315, 0.0764, 0.6603], ["O", "4c", 0.25, 0, 0.2434], ["O", "4c", 0.25, 0, 0.8249], ["O", "4d", 0.4909, 0.25, 0.25], ["O", "8e", 0.1268, 0.6065, 0.949]], "relaxed_in": "r²SCAN", "starting_structure": "a measured one from the Crystallography Open Database"}, "ground_state": {"method": "r²SCAN", "program": "dft", "energy_above_hull_meV_per_atom": 13, "magnetic_order": "none"}, "notes_on_the_results": {"notes": ["Every transition is moved up by 1.09 eV, which makes the least direct gap 5.63 eV, as in HSE06. That is also its band gap, to within 0.02 eV.", "The transition across r²SCAN's least direct gap, at the zone-boundary point k = (0, 0, 0.5), is weak: its Kane energy 2|p|²/m is 0.03 eV, as a mean over polarisations (0.08 along a, 0.02 along b and 0.00 along c). Several states lie at each end, and the Kane energy is summed over those at one end. The first transition at that point whose mean Kane energy is 1 eV or more lies 0.53 eV higher.", "The polarisations' onsets lie close together: their spread, from where one reaches 1 per μm to where all do, is 0.03 eV.", "Up to 13 eV, the mean ε₂, smoothed by 0.1 eV, has peaks of 4.8 at 7.6 eV and 4.1 at 10.6 eV.", "The onsets share the error of HSE06's gap. In our tests on crystals other than halides to which it gave 4 to 6 eV, HSE06 missed 14 measured band gaps by 0.4 eV on average, nearly always too narrow, and 28 edges of absorption by as much, either way."]}, "run_times": {"this_property": ["HSE06 single point with band energies (36 atoms, 18 k-points, bands at 6 k-points): 34 s on 16 vCPUs (AMD EPYC 9R45).", "r²SCAN single point with independent-particle optics (36 atoms, 36 k-points, 18-point k-mesh for the optics, 299 bands, k·p interpolation between the k-points): 2.9 min on 4 vCPUs (AMD EPYC).", "r²SCAN single point with independent-particle optics (36 atoms, 36 k-points, 1 k-point for the optics, 111 empty bands): 58 s on 4 vCPUs (AMD EPYC).", "Together these used 25 vCPU-minutes."]}}